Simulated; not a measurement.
{"title": "Infrared bands before and after a step. Dissociative adsorption, on bare wurtzite ZnO(10-10): MoO₂Cl₂ dissociates at its bond to Cl", "sort": "dissociative adsorption", "process": "Steps of this sort occur in chemical vapour and atomic layer deposition. These molecules and this surface are one of many combinations that were calculated for comparison, and need not be a working process.", "equation": "MoO₂Cl₂ → MoO₂Cl* + Cl*", "notation": "A star marks what is bound to the surface.", "surface": "bare wurtzite ZnO(10-10)", "molecules": ["MoO₂Cl₂, dichlorodioxomolybdenum"], "series": [{"series": "on several surfaces: MoO₂Cl₂ dissociates at its bond to Cl", "what_changes": "the surface", "here": "bare wurtzite ZnO(10-10)"}, {"series": "on bare wurtzite ZnO(10-10): MoO₂Cl₂ loses one Cl after another, the first as it arrives from the gas", "what_changes": "the number of ligands already lost", "here": 0}], "method": {"structures": "The slab was cut from the bulk crystal, with 4 bilayers, of which the lowest 2 are held. Its back is bare and relaxed. The cell has r²SCAN+rVV10's own lattice constants. A learned potential (or in a few steps a rule) proposed the step's product, and r²SCAN+rVV10 in our DFT code relaxed it and the surface before the step. Lower forms may exist. The periodic cell is 12.90 by 10.39 Å at 90°, with about 10 Å of vacuum along z. For this record each method relaxed all but the 64 held atoms again, in that same cell, by our quasi-Newton optimiser on VASP's forces, to 0.015 eV/Å unless a doubt says otherwise.", "dft": "Plane-wave PAW DFT in VASP 6.6.1, with a cutoff of 520 eV, the Γ point alone, Gaussian smearing of 0.01 eV, a dipole correction, and no spin unless a note says so. A value is r²SCAN+rVV10's unless it names another method.", "vibrations": "Each method's force constants are from central differences of its forces, at ±0.03 Å, or ±0.015 Å for an H on C, N, O, F or another H. Only the atoms whose positions are listed move: the added and the reacting groups, some other groups whose bond to H the step stretches, shortens or turns, and some of the atoms that hold them. The others are held in place, and atoms that a translation of the slab relates share their constants.", "bands": "A band gathers nearby modes with one assignment, and gives their summed intensity and their mean wavenumber, weighted by the intensities of r²SCAN+rVV10's modes. Another method's modes, and those with every moving H replaced by D, are matched by overlap, and left out where that is poor. Modes under 300 cm⁻¹ aren't given, nor the slab's own, nor most that are dark because like groups move out of phase. A band's coupling is the kinetic energy that the held neighbours would have as free masses, as a share of its own. It's stated from 4%, where the band is less sure, and the band is left out from 8%, or from 30% for a ligand's own motion. Some that are given still lie among the slab's own phonons, and would mix with them.", "assignments": "Our code makes the assignments, by each bond's share of the potential energy and the bends' kinetic energies. Shares are rough for bends, and for bonds in a ring or a bridge, so a name with a share under half is unsure too. “On” lists a group's bonded neighbours, and a dash says nothing of a bond's order. Symmetric and antisymmetric compare a bridge's bonds to like atoms, and otherwise the like bonds of the atom that is named first. A force constant is the Cartesian one between the bond's two atoms, along the bond, and not a valence one.", "intensities": "An intensity is the usual double-harmonic one, per mole of cells, for only the named directions of the field. The normal one is from the slope of the whole cell's dipole, so it includes the slab's screening, and is that for a field in the vacuum. The in-plane one sums both directions, from PBEsol's Born charges by perturbation theory, with no dipole correction. These are rough on so few k-points, and what their sum misses zero by is taken off the slab's own heavy atoms. "}, "known_errors": ["Against 27 measured bands of groups on oxides and nitrides, mostly as powders or films, r²SCAN+rVV10's wavenumbers (with anharmonicity for stretches of H, and otherwise harmonic) are a median 1.5% off, or 27 cm⁻¹, with 11 too high. 25 are within 6%, and the worst is 9% off. Of 24 differences of 20 cm⁻¹ or more between like bands, 19 have the right sign, and their median error is 60%. 2 more measured bands couldn't be matched with a calculated one. 1 hadn't finished, and couldn't turn the verdict. That missed our marks, which were a median of 2.5%, nine in ten within 6%, four signs in five, and differences to 50%.", "Intensities weren't checked on surfaces. In 21 measured bands of 8 small gases, r²SCAN+rVV10's are a median 18% off, and lie between 0.7 and 1.6 times the measured ones, which are themselves unsure by 10 to 20%.", "On 10 structures, letting one more shell of atoms move moved the bands above 1200 cm⁻¹ by a median of under 0.1% (at most 0.9%), and moved or split the lower ones by a median 0.7% (at most 7.4%). The former's intensities of over 10 km/mol changed by a median of under 1% (at most 87%).", "On 10 structures, a cutoff of 800 eV with finer grids (or on a metal a finer k-mesh and semicore shells) moved the bands above 1200 cm⁻¹ by a median 0.4% (at most 0.9%), and moved or split the lower ones by a median 0.2% (at most 2.1%). The former's intensities of over 10 km/mol changed by a median 3% (at most 25%).", "Wavenumbers are unscaled, and are for this one structure at rest, with its periodic images moving in phase. Overtones, Fermi resonances, line widths, temperature, other conformers and sites, and coupling to groups that are held are all left out."], "after_the_step": {"moving_atoms": "MoZn₇O₄Cl₂", "modes_given": "6 of 42", "bands": [{"assignment": "Mo–O stretch of O on Mo", "at": "O131", "modes": 1, "harmonic_per_cm": {"r²SCAN+rVV10": 1039, "rev-vdW-DF2": 1005, "PBEsol": 1022}, "normal_intensity_km_per_mol": {"r²SCAN+rVV10": 58, "rev-vdW-DF2": 50, "PBEsol": 51}, "in_plane_intensity_km_per_mol": {"PBEsol": 27}, "bond_Å": {"r²SCAN+rVV10": 1.665, "rev-vdW-DF2": 1.678, "PBEsol": 1.67}, "force_constant_eV_per_Å2": 53.0}, {"assignment": "Mo–O stretch of O on Mo and Zn", "at": "O130", "modes": 1, "harmonic_per_cm": {"r²SCAN+rVV10": 867, "rev-vdW-DF2": 837, "PBEsol": 851}, "normal_intensity_km_per_mol": {"r²SCAN+rVV10": 1.7, "rev-vdW-DF2": 1.3, "PBEsol": 1.3}, "in_plane_intensity_km_per_mol": {"PBEsol": 440}, "bond_Å": {"r²SCAN+rVV10": 1.748, "rev-vdW-DF2": 1.76, "PBEsol": 1.752}, "force_constant_eV_per_Å2": 34.7}, {"assignment": "symmetric Mo–O stretch of O on Mo and three Zn", "at": "O128", "share_percent": 57, "mixed_with": "Zn–O stretch of O on Mo and three Zn (38%)", "modes": 1, "harmonic_per_cm": {"r²SCAN+rVV10": 588, "rev-vdW-DF2": 573, "PBEsol": 577}, "normal_intensity_km_per_mol": {"r²SCAN+rVV10": 49, "rev-vdW-DF2": 42, "PBEsol": 40}, "in_plane_intensity_km_per_mol": {"PBEsol": 470}, "bond_Å": {"r²SCAN+rVV10": 1.983, "rev-vdW-DF2": 1.986, "PBEsol": 1.981}, "force_constant_eV_per_Å2": 9.4}, {"assignment": "antisymmetric Zn–O stretch of O on Mo and three Zn", "at": "O126", "share_percent": 54, "mixed_with": "antisymmetric Mo–O stretch of O on Mo and three Zn (21%)", "coupling_percent": 4, "modes": 1, "harmonic_per_cm": {"r²SCAN+rVV10": 486, "rev-vdW-DF2": 469, "PBEsol": 474}, "normal_intensity_km_per_mol": {"r²SCAN+rVV10": 0.3, "rev-vdW-DF2": 0.0, "PBEsol": 0.0}, "in_plane_intensity_km_per_mol": {"PBEsol": 460}, "bond_Å": {"r²SCAN+rVV10": 2.036, "rev-vdW-DF2": 2.048, "PBEsol": 2.035}, "force_constant_eV_per_Å2": 3.8}, {"assignment": "Zn–O stretch of O on Mo and Zn", "at": "O130", "share_percent": 49, "mixed_with": "Zn–O stretch of O on Mo and three Zn (26%)", "modes": 1, "harmonic_per_cm": {"r²SCAN+rVV10": 459, "rev-vdW-DF2": 441, "PBEsol": 446}, "normal_intensity_km_per_mol": {"r²SCAN+rVV10": 21, "rev-vdW-DF2": 17, "PBEsol": 16}, "in_plane_intensity_km_per_mol": {"PBEsol": 52}, "bond_Å": {"r²SCAN+rVV10": 1.992, "rev-vdW-DF2": 2.003, "PBEsol": 1.987}, "force_constant_eV_per_Å2": 3.4}, {"assignment": "antisymmetric Zn–O stretch of O on Mo and three Zn", "at": "O126 O128", "coupling_percent": 6, "modes": 1, "harmonic_per_cm": {"r²SCAN+rVV10": 430, "rev-vdW-DF2": 417, "PBEsol": 420}, "normal_intensity_km_per_mol": {"r²SCAN+rVV10": 0.2, "rev-vdW-DF2": 0.0, "PBEsol": 0.0}, "in_plane_intensity_km_per_mol": {"PBEsol": 350}, "bond_Å": {"r²SCAN+rVV10": 2.081, "rev-vdW-DF2": 2.088, "PBEsol": 2.073}, "force_constant_eV_per_Å2": 1.7}], "strongest_left_out_for_their_coupling": ["antisymmetric Zn–O stretch of O on Mo and three Zn", "symmetric Zn–O stretch of O on Mo and three Zn", "Zn–O stretch of O on Mo and three Zn", "symmetric Zn–Cl stretch of Cl on two Zn"], "agreement": "rev-vdW-DF2's wavenumbers lie a mean 3.3% below r²SCAN+rVV10's, and it agrees on the order of 7 of 7 pairs of bands 20 to 200 cm⁻¹ apart. PBEsol's wavenumbers lie a mean 2.2% below r²SCAN+rVV10's, and it agrees on the order of 7 of 7 pairs of bands 20 to 200 cm⁻¹ apart.", "positions_Å": "Zn98 -0.04 10.37 13.30; Zn102 -6.36 10.38 13.38; Zn104 -3.27 10.35 12.78; Zn117 -4.85 13.12 14.01; Zn118 -4.68 7.75 14.14; Zn119 -1.68 13.14 14.05; Zn120 -1.76 7.66 14.14; O126 -4.53 9.80 14.24; O128 -1.85 9.74 14.20; Mo129 -3.05 10.61 15.49; O130 -2.02 12.01 15.66; O131 -2.94 9.82 16.94; Cl132 -3.22 7.07 15.85; Cl133 -4.97 12.04 16.10"}, "difference_spectrum": {"about": "r²SCAN+rVV10's harmonic spectrum of the moving groups alone, after the step less before, for a field along the normal, with Gaussian lines 20 cm⁻¹ wide at half height. These are its largest peaks above 950 cm⁻¹ that come from the bands given, each as the km/mol of one line of the same height. A band that only shifts makes a loss beside a gain, though one of the two can be too low or too weak to be listed. Gases aren't included. Nor are any groups that were held, whose intensities can change by as much or more, as an adsorbate screens or turns them.", "peaks": [{"per_cm": 1039, "gain": 58, "mostly": "Mo–O stretch of O on Mo"}]}, "notes": ["No bands were calculated before the step, where the reacting site has only bare atoms."], "run_times": ["r²SCAN+rVV10 relaxation in VASP, after a rough warm-up in PBEsol (133 atoms): 7,498 s on 32 vCPUs (AMD EPYC).", "r²SCAN+rVV10 force constants and dipole derivatives by finite differences in VASP, after a rough warm-up in PBEsol, 7 runs (133 atoms): 4,172 to 9,333 s each on 32 vCPUs (AMD EPYC, Intel Xeon).", "rev-vdW-DF2 relaxation in VASP, after a rough warm-up in PBEsol (133 atoms): 1,996 s on 32 vCPUs (AMD EPYC).", "rev-vdW-DF2 force constants and dipole derivatives by finite differences in VASP, after a rough warm-up in PBEsol, 4 runs (133 atoms): 2,642 to 7,279 s each on 32 vCPUs (AMD EPYC).", "PBEsol relaxation in VASP, after a rough warm-up in PBEsol (133 atoms): 1,431 s on 32 vCPUs (AMD EPYC).", "PBEsol force constants and dipole derivatives by finite differences in VASP, after a rough warm-up in PBEsol, 2 runs (133 atoms): 5,120 to 7,505 s each on 32 vCPUs (AMD EPYC, Intel Xeon).", "PBEsol Born charges by perturbation theory in VASP, after a rough warm-up in PBEsol (133 atoms): 4,644 s on 32 vCPUs (AMD EPYC)."]}